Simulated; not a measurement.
{"formula": "Ag2PdP2O7", "space_group": "C2/c", "property": "surface energy and band edges", "of": {"face": "(2 0 -1)", "termination": "half a plane of PdO2, with O at 0.53 Å beneath it as cut"}, "method": {"name": "r²SCAN on a slab, with HSE06 for the band edges that are marked so", "program": "dft", "known_error": "In our tests on ten faces, ionisation energies were on average 0.4 eV off in HSE06 and 0.8 in r²SCAN, and up to 1.1 and 1.7 too low (MgO), and seven faces' affinities 0.3 and 0.4 eV off on average, and up to 0.9 and 1.2; the surface energy is untested."}, "notes": ["The band edges are the crystal's own, and leave out the face's states in the gap.", "The cut leaves half of one plane on each side, and a face that ends in a whole plane can have very different values.", "The slab is bare and stoichiometric. A learned potential (PET-OMat) chose its cut and starting positions, from which r²SCAN relaxed it, with its middle held. A reconstruction may have been missed.", "The remaining notes are on the crystal's structure and ground state.", "r²SCAN puts Cu's and Ag's filled d levels too high, so such a compound's gap is typically 0.8 to 1.5 eV too narrow, and can close."], "caution": "Some of these results are doubtful; see the notes after them.", "values": {"surface_energy_J_per_m2": 0.52, "ionisation_energy_eV": 7.07, "electron_affinity_eV": 5.51, "ionisation_energy_hse06_eV": 8.08, "electron_affinity_hse06_eV": 4.94, "gap_at_face_eV": 1.4, "filled_surface_states_above_valence_top_eV": 0.16, "tensile_surface_stress_averaged_over_directions_N_per_m": 0.5, "outer_atoms_move_out_from_slab_middle_A": {"Pd": -1.08, "O": {"least": -0.43, "greatest": -0.1}}}, "structure": {"cell": {"a": 16.272, "b": 5.554, "c": 8.56, "beta": 120.67}, "sites": [["Ag", "8f", 0.2435, 0.2056, 0.291], ["Pd", "4a", 0, 0, 0], ["P", "8f", 0.1023, 0.3429, 0.849], ["O", "4e", 0, 0.5245, 0.25], ["O", "8f", 0.1061, 0.1908, 0.003], ["O", "8f", 0.1068, 0.1918, 0.7028], ["O", "8f", 0.1792, 0.4692, 0.424]], "relaxed_in": "r²SCAN", "starting_structure": "a measured one from the Crystallography Open Database", "slab": {"atoms": 144, "thickness_A": 21.7, "surface_cell": {"a": 8.72, "b": 11.11, "gamma": 108.6}}}, "ground_state": {"method": "r²SCAN", "program": "dft", "energy_above_hull_meV_per_atom": 0, "magnetic_order": "none"}, "notes_on_the_results": {"notes": ["Relaxing moves Pd atoms by up to 2.3 Å, so the values are of a face that has rearranged, and may no longer end as it was cut.", "The cut breaks 8.7 Ag–O (2.40 to 2.48 Å) and 4.4 Pd–O (2.02 Å) bonds per nm², besides 8.7 Ag–O (2.95 to 3.01 Å) contacts, for the two new faces together."]}, "run_times": {"this_property": ["The learned potential PET-OMat, first guess at the structure, which DFT may not use (24 atoms): 8 s on 4 vCPUs (AMD EPYC).", "The learned potential PET-OMat, screening and relaxations of candidate slabs, 3 runs (at most 128 atoms): from 3.1 min (1 face) to 15 min (15 faces) on 16 vCPUs (AMD EPYC), summing to 23 min.", "r²SCAN relaxation in a fixed cell, 5 runs (cell with vacuum): from 31 s (48 atoms, 4 k-points, 6 steps) to 2.4 min (144 atoms, 4 k-points, 7 steps) on 16 vCPUs (Intel Xeon), summing to 5.7 min.", "r²SCAN single point, 8 runs: from 11 s (48 atoms, 4 k-points, cell with vacuum) to 89 s (144 atoms, 6 k-points, cell with vacuum) on 16 vCPUs, summing to 5.4 min.", "r²SCAN single point, 2 runs (24 atoms): 24 s (48 k-points) and 29 s (45 k-points) on 4 vCPUs (Intel Xeon).", "r²SCAN single point with band energies, 2 runs (cell with vacuum): 1.7 min (72 atoms, 9 k-points, bands at 20 k-points) and 2.4 min (144 atoms, 6 k-points, bands at 17 k-points) on 16 vCPUs.", "r²SCAN single point with band energies, 2 runs (24 atoms, bands at 1 k-point): 19 s (30 k-points) and 20 s (36 k-points) on 4 vCPUs (Intel Xeon).", "HSE06 single point with band energies (24 atoms, 36 k-points, bands at 3 k-points): 38 s on 16 vCPUs (AMD EPYC).", "HSE06 single point, 2 runs (4 k-points, cell with vacuum): 87 s (48 atoms) and 1.8 min (96 atoms) on 16 vCPUs.", "Together these used 11 vCPU-hours.", "These runs were for 3 cuts of its faces together."]}}